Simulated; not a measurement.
{"formula": "AgMgBr4", "space_group": "P-1", "property": "magnetic ground state among collinear orders", "method": {"name": "r²SCAN+rVV10", "program": "dft", "known_error": "On insulators without a U in our tests, it told rightly whether a magnet has a net moment or is an antiferromagnet in 124 of 135, missed measured ordered moments by 0.4 μB on average, and gave an order to 9 of 22 that really have none. Its competing phases and elements may have used any of our builds. Put on one zero, their energies agreed within 0.13 meV per atom in nine of ten, but about one magnetic run in fifty ended in another state."}, "notes": ["The moments are spins alone, and a site's is that within a sphere whose radius is about 0.4 of its atom's shortest bond.", "A label such as Br1 counts that element's sites, in the structure's order."], "caution": "Some of these results are doubtful; see the notes after them.", "values": {"magnetic_order": "antiferromagnetic", "kind_of_order_is_decided_in_this_method": true, "net_moment_μB_per_formula_unit": 0.0, "site_moments_μB": {"Ag": [0.28, -0.28], "Br1": [0.1, -0.1], "Br2": [0.11, -0.11]}, "list_of_orders_from_another_structure_or_filling": [{"order": "parallel spins", "energy_meV_per_magnetic_atom": 0}, {"order": "spins opposed in none of the Ag–Ag pairs at 3.90 Å, none at 6.62 Å and all at 7.23 Å", "energy_meV_per_magnetic_atom": 12.6}, {"order": "spins opposed in none of the Ag–Ag pairs at 3.90 Å, all at 6.62 Å and all at 7.23 Å", "energy_meV_per_magnetic_atom": 13.0}, {"order": "spins opposed in all of the Ag–Ag pairs at 3.90 Å, all at 6.62 Å and half at 7.23 Å", "energy_meV_per_magnetic_atom": 17.5}, {"order": "the ground state's order (spins opposed in half of the Ag–Ag pairs at 3.90 Å, half at 6.62 Å and 1/4 at 7.23 Å)", "energy_meV_per_magnetic_atom": 20}]}, "structure": {"cell": {"a": 3.926, "b": 6.649, "c": 7.158, "alpha": 63.77, "beta": 76.78, "gamma": 86.22}, "sites": [["Ag", "1a", 0, 0, 0], ["Mg", "1e", 0.5, 0.5, 0], ["Br", "2i", 0.0871, 0.7805, 0.7635], ["Br", "2i", 0.3503, 0.6955, 0.2539]], "relaxed_in": "r²SCAN+rVV10", "starting_structure": "a calculated one from the Alexandria database"}, "ground_state": {"method": "r²SCAN+rVV10", "program": "dft", "energy_above_hull_meV_per_atom": 21}, "notes_on_the_results": {"notes": ["By their coarse meshes of k-points, the list's energies can be several meV off.", "The runs in the list of orders had another structure, spin state or filling of the orbitals than the ground state, so their energies don't measure the coupling of its spins.", "The crystal's relaxation began in space group C2/m with 6 atoms in the primitive cell, and didn't keep that symmetry.", "Spins are opposed in half of the Ag–Ag pairs at 3.93 Å. The spins form (1 −1 0) layers 3.3 Å apart, two up and two down.", "This is the lowest state found from 12 collinear starts. The list's distances and energies, per Ag, are from rougher runs with fewer k-points, on the structure to which parallel spins first relaxed. With the two compared states relaxed and with the full k-points, this state lies 31 meV per Ag below parallel spins. The list leaves out further states, from +20 up.", "This order ends lower than in the list, after a relaxation that strains the crystal by up to 6.8% and shifts atoms by up to 0.13 Å.", "Parallel spins gain 52 meV per Ag by a distortion that changes the crystal's symmetry, to which an opposed order led, and the comparison allows for that.", "In r²SCAN+rVV10, a gap as narrow as this crystal's is often half the real one, or less."]}}